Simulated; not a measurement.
{"formula": "K2EuGeSe5", "space_group": "P2_1/c", "property": "relaxed structure and ground state", "method": {"name": "PBEsol", "program": "dft", "in_general": "The crystal is relaxed with density functional theory in a plane-wave PAW code, using PBEsol, a GGA functional, with spin. DFT starts from a learned potential's guess (PET-MAD or PET-OMat) where that lies near the starting structure, and from the starting structure too where the guess goes far. A few collinear magnetic orders are tried wherever a moment survives, and the relaxation keeps the starting symmetry unless such an order lowers it. All this is at 0 K, for perfectly ordered crystals, without zero-point energy, spin–orbit coupling, a Hubbard U or long-range dispersion forces.", "caveats": ["PBEsol puts Eu's filled 4f levels too high, which narrows the gap of a compound of divalent Eu or closes it, and its volume can be 10% too small."]}, "notes": ["PBEsol puts Eu's filled 4f levels too high, which narrows the gap of a compound of divalent Eu or closes it, and its volume can be 10% too small."], "caution": "Some of these results are doubtful; see the notes after them.", "structure": {"cell": {"a": 11.733, "b": 9.854, "c": 8.711, "beta": 89.85}, "sites": [["K", "4e", 0.0343, 0.2078, 0.0128], ["K", "4e", 0.2001, 0.5445, 0.8664], ["Eu", "4e", 0.4846, 0.2269, 0.102], ["Ge", "4e", 0.2541, 0.0142, 0.8025], ["Se", "4e", 0.0693, 0.511, 0.1991], ["Se", "4e", 0.2618, 0.6526, 0.5036], ["Se", "4e", 0.2928, 0.2404, 0.8737], ["Se", "4e", 0.412, 0.5364, 0.1333], ["Se", "4e", 0.4256, 0.5636, 0.6767]], "relaxed_in": "PBEsol", "starting_structure": "a measured one from the Crystallography Open Database", "before_relaxation": {"space_group": "P2_1/c", "cell": {"a": 11.806, "b": 9.963, "c": 8.946, "beta": 91.19}, "sites": [["K", "4e", 0.0559, 0.1995, 0.0395], ["K", "4e", 0.1978, 0.5559, 0.8743], ["Eu", "4e", 0.4837, 0.2306, 0.1053], ["Ge", "4e", 0.253, 0.0207, 0.7908], ["Se", "4e", 0.0697, 0.5143, 0.1945], ["Se", "4e", 0.2468, 0.6306, 0.5004], ["Se", "4e", 0.2878, 0.2446, 0.8572], ["Se", "4e", 0.4037, 0.5381, 0.1352], ["Se", "4e", 0.4079, 0.566, 0.6589]]}}, "values": {"volume_Å3_per_atom": 27.98, "density_g_per_cm3": 4.6, "formation_energy_eV_per_atom": -1.039, "band_gap_eV": 0.12, "least_direct_gap_eV": 0.12, "magnetic_order": "antiferromagnetic", "net_spin_moment_μB_per_formula_unit": 0.0, "largest_atomic_spin_moment_μB": 6.71}, "measured": ["Measured at 167 K: a = 11.806 Å, b = 9.963 Å, c = 8.946 Å and β = 91.19° (Evenson and Dorhout, Inorganic Chemistry, 2001; COD 4319633). The relaxed volume is 4.3% smaller. In the measured cell, the relaxed fractional coordinates put the farthest atom 0.36 Å from its measured place. One Se atom's nearest Se in the measured crystal lies at 2.44 Å, and in the relaxed one those two lie 2.60 Å apart. Either the calculation or the measurement may be at fault, since published coordinates are often much less sure than the cell."], "notes_on_the_results": {"notes": ["Relaxed K₂EuGeSe₅: space group P2_1/c, 36 atoms in the primitive cell, 27.98 Å³ per atom, 4.60 g/cm³", "Neighbours: K1 has 6 Se at 3.28 to 3.55 Å. K2 has 7 Se at 3.12 to 3.41 Å. Eu has 9 Se at 3.01 to 3.33 Å. Ge has 4 Se (2 at 2.36, 1 at 2.40 and 1 at 2.42 Å) [GeSe₄ tetrahedron, angles 102 to 117°]. Se1 has 1 Ge at 2.36 Å and 6 K at 3.26 to 3.55 Å. Se2 has 1 Ge at 2.40 Å, 1 Se at 2.60 Å (Ge–Se–Se 103°), 1 Eu at 3.20 Å and 3 K (1 at 3.30, 1 at 3.41 and 1 at 3.52 Å). Se3 has 1 Ge at 2.36 Å, 2 Eu at 3.01 and 3.28 Å and 2 K at 3.19 and 3.28 Å. Se4 has 1 Ge at 2.42 Å, 1 Se at 2.71 Å (Ge–Se–Se 95°), 3 Eu (1 at 3.18, 1 at 3.21 and 1 at 3.33 Å) and 1 K at 3.41 Å. Se5 has 2 Se at 2.60 and 2.71 Å (177° apart), 3 Eu (2 at 3.02 and 1 at 3.10 Å) and 1 K at 3.12 Å. The shortest K–Ge distance is 3.69 Å, K–K 3.82 Å and Eu–Ge 3.97 Å.", "DFT ends in this structure both from the starting structure and from a learned potential's guess.", "Formation energy: −1.039 eV per atom, from bcc K (space group Im-3m), bcc Eu (space group Im-3m, antiferromagnetic in PBEsol), Ge (space group Fd-3m) and trigonal Se (space group P3_121).", "Magnetism: undecided, since the lowest states are too close to rank with confidence. One has a net moment of 3.5 μB per formula unit, and the results here are for another, which is antiferromagnetic, with no net moment. Spins are opposed in all of the Eu–Eu pairs at 4.38 Å and in all at 4.83 Å. The spins form (001) layers 1.8 to 2.6 Å apart, two up and two down. The moments within atomic spheres, whose radii are about 0.4 of each atom's shortest bond and so grow with it, are Eu ±6.71 μB.", "This is the lowest state found from 13 collinear starts. On the structure relaxed from parallel spins, rougher runs with fewer k-points give the states these energies in meV per Eu, by the share of Eu–Eu pairs that are opposed: this order (all at 4.38 Å, all at 4.83 Å, none at 5.57 Å and none at 11.73 Å), −1.8; all at 4.38 Å, all at 4.83 Å, none at 5.57 Å and all at 11.73 Å, −1.7; none at 4.38 Å, all at 4.83 Å, all at 5.57 Å and all at 11.73 Å, −1.6; none at 4.38 Å, all at 4.83 Å, all at 5.57 Å and none at 11.73 Å, −1.6; parallel, 0. With the full k-points, and relaxed only where that promised a gain, this state lies 1.8 meV per Eu below parallel spins. Relaxing this order promised next to no gain, so its structure is the one to which the parallel start relaxed. The list leaves out further states, from −1.1 up.", "Band gap (PBEsol): 0.12 eV, direct, at a point near k = (0.17, 0, 0.29). The valence bands are as high at the zone-boundary point k = (0, 0, 0.5), to within 0.01 eV. But PBEsol puts europium's filled 4f states too high, so the real gap may be much wider. Here k is in the reciprocal axes of the conventional cell."], "on_the_method": {"caveats": ["The valence bands are as high at the zone-boundary point k = (0, 0, 0.5), to within 0.01 eV. But PBEsol puts europium's filled 4f states too high, so the real gap may be much wider."]}}, "run_times": {"this_calculation": ["The learned potential PET-OMat, first guess at the structure, which DFT may not use (36 atoms): 11 s on 4 vCPUs (Intel Xeon).", "PBEsol single point, 23 runs (spin-polarised): from 14 s (36 atoms, 12 k-points) to 2.0 min (36 atoms, 54 k-points) on 16 vCPUs, summing to 17 min.", "PBEsol relaxation, 2 runs (36 atoms, spin-polarised, 9 steps): 60 s (12 k-points) and 2.4 min (54 k-points) on 16 vCPUs (AMD EPYC).", "PBEsol single point with band energies, 3 runs (36 atoms, 54 k-points, spin-polarised): from 2.7 min (bands at 10 k-points) to 5.8 min (bands at 71 k-points) on 16 vCPUs, summing to 11 min.", "Together these used 8.4 vCPU-hours."]}}